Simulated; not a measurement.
{"formula": "SiC", "crystal": "4H-SiC", "space_group": "P6_3mc", "property": "how much a point defect lowers the lattice thermal conductivity", "of": {"defect": "Li on C's site", "site": "2a (0, 0, 0.1874)", "charge": 3, "unpaired_electrons": 0, "guest's_distance_from_that_site_in_r²SCAN_Å": 1.7, "masses_amu": {"Li": 6.9, "C": 12.0}, "1e20_per_cm3_as_percent_of_the_atoms": 0.1}, "series": ["Defects on C's site in 4H-SiC, at a charge of +3, as scatterers of heat", "Li on C's site in 4H-SiC, at each charge, as a scatterer of heat", "Li on C's site in different crystals, at a charge of +3, as a scatterer of heat"], "method": {"programs": "VASP 6.6.1 for the forces, phono3py 4.13 for three-phonon scattering and the Boltzmann equation, FourPhonon 1.3 for four-phonon scattering, and our own scripts for the sum over the three lowest branches, isotope scattering (by Tamura's formula), relaxations, force constants and T-matrix", "steps": ["The defect's spin and starting structure were taken from a separate search of ours in VASP, among several structures. By that search's energies in r²SCAN, set against HSE06's band edges, this is its stable charge for Fermi levels from 0 to 1.34 eV above the valence-band top, in a gap of 3.14 eV.", "It was relaxed in r²SCAN in supercells of 72 and 256 sites, and from r²SCAN's structure in HSE06 and in PBEsol in 72, each at that method's own lattice constants, in a uniform background charge. Since one k-point can distort a defect in the small supercell, r²SCAN relaxed it there with 3 symmetric ones, and the force that one alone then leaves was taken out of the other two methods' relaxations. Its distances and stretching constants are given for the large supercell in r²SCAN, and for the small one in the other two.", "In each of those, force constants were calculated for the guest and its first neighbours, and for any far-moved or spin-bearing atoms and their neighbours, by moves of ±0.02 Å, with symmetry used for equivalent atoms. In r²SCAN's small supercell that was done for the nearest 21 atoms, out to about the second neighbours, and every method takes the outer ones' part from there. HSE06 and PBEsol take the change from the small supercell to the large one from r²SCAN. Further out, to about 8 Å, the change in the force constants comes from the defect's strain and the pure crystal's third-order constants.", "Each phonon's rate of scattering is the T-matrix's, which holds to all orders for one defect in an endless crystal (after Mingo and others, 2010). It's averaged over the defect's orientations, multiplied by the concentration, and added to the phonon's other rates. A rate that is given for a frequency is a weighted mean over the phonons within about 12% of it, each scaled to it as the fourth power (or within about 20% and as the square, for the pure crystal's). So near a sharp resonance it can be far from the rate at that very frequency. Mass and bonds interfere, so their separate parts don't add up to the whole. A resonance here is a frequency at which one scattering channel's phase shift rises through an odd multiple of π/2, where that channel scatters as strongly as it can. It may be sharp or very broad, and is counted only if the shift goes on by at least 0.1π before it falls back. The shifts are found with the crystal's spectrum smoothed over about 0.2% of its highest frequency, so a resonance that needs a sharper feature of that spectrum, such as a flat band's edge, isn't counted. In 200 tests on coarser grids of frequencies and wavevectors, 96% gave the same result within 3%. In the others the lowest resonance moved by up to 60%, or was found on only one grid.", "The pure crystal was relaxed in each method, at 0 K and with no thermal expansion. HSE06's was relaxed in r²SCAN with the hybrid's change in the forces and stress added, as found in a supercell of 72 atoms.", "Its harmonic force constants come from moving each atom by ±0.02 Å, in r²SCAN in a supercell of 256 atoms. HSE06's and PBEsol's are those, plus the method's own difference from r²SCAN in 72 atoms. Each supercell has one k-point, away from Γ, and a cutoff of 420 eV. The dipoles' long-range part has VASP's Born charges in PBEsol, and the electronic permittivity in r²SCAN from our DFT code. It's multiplied by 1.02 in HSE06 and 0.92 in PBEsol, as fitted to their distant force constants.", "Its third- and fourth-order constants were fitted to the forces in small, randomly shaken supercells, in r²SCAN and in PBEsol. HSE06 has no fit of its own. It takes r²SCAN's, with the third order multiplied by 1.03, the ratio of the two methods' cubic forces in one shaken supercell.", "The conductivity is the lattice's alone, with three-phonon, four-phonon and natural isotope scattering, and is a mean over directions unless one is named. Relaxation times were summed over a mesh of 3,703 wavevectors, except in the three lowest branches, which our own script summed over 6,000 distinct ones that crowd towards Γ. There the three- and four-phonon rates are interpolated, with the three-phonon ones near Γ calculated on meshes two and four times as fine. For longer waves than were calculated, both are taken to fall as the square of the frequency. What the full solution of the Boltzmann equation adds to the relaxation times' result was taken from a mesh of 1,125 wavevectors, and the tunnelling between branches was added."], "known_error": "This method missed our pass mark against measurements at 300 K. For 11 impurities that give few free carriers, r²SCAN's added thermal resistivity is typically off by a factor of 1.6, either way, where the mark was 1.5. The worst three are off by 2.5 to 3, and the conductivity itself typically by 22%. Of 21 pairs of their samples that differ clearly, 15 are in the right order. A twelfth impurity gave no result. It's much worse for dopants that give free carriers. For five in Si, 3C-SiC and GaN, the measured added resistivity is typically four times r²SCAN's, and can be far more, probably because the carriers' own scattering is left out. So these values aren't those of a crystal with that many free carriers. The change in the force constants is cut off beyond the nearest atoms, in every method alike. Against r²SCAN's own forces for a frozen sound wave, on ten dopants, that put the bonds' part of the scattering off by about 10% in the middle of the acoustic band, and by a typical factor of 1.5 (2.7 at worst) at the lowest frequencies tested, either way. Against published calculations of 12 defects, r²SCAN's added resistivity is within 40% for nine. For three shallow dopants it's about two to four times smaller than theirs, which we haven't explained."}, "results": {"r²SCAN": {"mean_conductivity_at_300_K_without_free_carriers_W_per_m_K": {"pure": 412, "1e17 per cm³": 410, "1e18 per cm³": 394, "1e19 per cm³": 309, "1e20 per cm³": 155, "1e21 per cm³": 57.7}, "defects_per_cm3_that_lower_it_by": {"a tenth": 2.6e+18, "half": 4.6e+19}, "with_1e20_defects_per_cm3": {"fall_at_300_K_percent": 62, "added_thermal_resistivity_at_300_K_m_K_per_kW": 4.0, "conductivity_at_300_K_with_part_of_the_scattering_W_per_m_K": {"the change of mass alone": 407, "the change of the bonds alone": 154}, "other_conductivities_W_per_m_K": {"across c, at 300 K": {"pure": 438, "with_defects": 157}, "along c, at 300 K": {"pure": 360, "with_defects": 151}, "at 200 K": {"pure": 898, "with_defects": 254}, "at 400 K": {"pure": 260, "with_defects": 116}, "at 600 K": {"pure": 150, "with_defects": 82.0}, "with boundaries that limit free paths to 20 nm, at 300 K": {"pure": 32.1, "with_defects": 23.3}, "with boundaries that limit free paths to 100 nm, at 300 K": {"pure": 93.8, "with_defects": 46.2}, "with boundaries that limit free paths to 1000 nm, at 300 K": {"pure": 233, "with_defects": 75.8}}, "below_which_half_of_the_heat_is_carried_by_relaxation_times_at_300_K": {"frequency_THz": {"pure": 5.1}, "free_path_nm": {"pure": 700}}, "mean_scattering_rates_of_phonons_at_300_K_per_ns": {"2 THz": {"by_the_defects": 0.59, "by_their_mass_alone": 0.0023, "by_their_bonds_alone": 0.6, "in_the_pure_crystal": 1.9}, "3 THz": {"by_the_defects": 20, "by_their_mass_alone": 0.011, "by_their_bonds_alone": 27, "in_the_pure_crystal": 6.6}, "4 THz": {"by_the_defects": 37, "by_their_mass_alone": 0.036, "by_their_bonds_alone": 35, "in_the_pure_crystal": 6.6}, "6 THz": {"by_the_defects": 230, "by_their_mass_alone": 0.19, "by_their_bonds_alone": 220, "in_the_pure_crystal": 22}, "8 THz": {"by_the_defects": 120, "by_their_mass_alone": 0.71, "by_their_bonds_alone": 120, "in_the_pure_crystal": 30}, "12 THz": {"by_the_defects": 140, "by_their_mass_alone": 1.4, "by_their_bonds_alone": 150, "in_the_pure_crystal": 100}}}, "lowest_resonance": {"frequency_THz": 3.4}, "the_guest's_neighbours": [{"to": "1 C", "distance_Å": 1.93, "stretching_constant_eV_per_Å2": 4.9}, {"to": "2 C", "distance_Å": 1.95, "stretching_constant_eV_per_Å2": 4.3}, {"to": "2 Si", "distance_Å": 2.3, "stretching_constant_eV_per_Å2": 4.7}, {"to": "3 Si", "distance_Å": 2.36, "stretching_constant_eV_per_Å2": 3.6}, {"to": "1 Si", "distance_Å": 2.39, "stretching_constant_eV_per_Å2": 3.2}, {"to": "1 Si", "distance_Å": 3.69, "stretching_constant_eV_per_Å2": -0.1}], "C's_neighbours_in_the_pure_crystal": [{"to": "4 Si", "distance_Å": 1.89, "stretching_constant_eV_per_Å2": 10.1}], "principal_stiffnesses_against_moving_that_atom_alone_eV_per_Å2": {"Li": [7.6, 12.6, 12.8], "C in the pure crystal": [25.3, 25.3, 25.5]}}, "HSE06": {"mean_conductivity_at_300_K_without_free_carriers_W_per_m_K": {"pure": 454, "1e17 per cm³": 451, "1e18 per cm³": 430, "1e19 per cm³": 331, "1e20 per cm³": 162, "1e21 per cm³": 59.4}, "defects_per_cm3_that_lower_it_by": {"a tenth": 2.2e+18, "half": 4e+19}, "with_1e20_defects_per_cm3": {"fall_at_300_K_percent": 64, "added_thermal_resistivity_at_300_K_m_K_per_kW": 4.0, "conductivity_at_300_K_with_part_of_the_scattering_W_per_m_K": {"the change of mass alone": 448, "the change of the bonds alone": 160}, "other_conductivities_W_per_m_K": {"across c, at 300 K": {"pure": 482, "with_defects": 164}, "along c, at 300 K": {"pure": 396, "with_defects": 157}, "at 200 K": {"pure": 973, "with_defects": 259}, "at 400 K": {"pure": 287, "with_defects": 123}, "at 600 K": {"pure": 165, "with_defects": 87.0}, "with boundaries that limit free paths to 20 nm, at 300 K": {"pure": 33.0, "with_defects": 23.9}, "with boundaries that limit free paths to 100 nm, at 300 K": {"pure": 98.2, "with_defects": 47.8}, "with boundaries that limit free paths to 1000 nm, at 300 K": {"pure": 251, "with_defects": 78.4}}, "below_which_half_of_the_heat_is_carried_by_relaxation_times_at_300_K": {"frequency_THz": {"pure": 5.1}, "free_path_nm": {"pure": 820}}, "mean_scattering_rates_of_phonons_at_300_K_per_ns": {"2 THz": {"by_the_defects": 0.62, "by_their_mass_alone": 0.0023, "by_their_bonds_alone": 0.64, "in_the_pure_crystal": 1.8}, "3 THz": {"by_the_defects": 65, "by_their_mass_alone": 0.011, "by_their_bonds_alone": 83, "in_the_pure_crystal": 6.0}, "4 THz": {"by_the_defects": 28, "by_their_mass_alone": 0.036, "by_their_bonds_alone": 29, "in_the_pure_crystal": 5.9}, "6 THz": {"by_the_defects": 200, "by_their_mass_alone": 0.19, "by_their_bonds_alone": 180, "in_the_pure_crystal": 20}, "8 THz": {"by_the_defects": 120, "by_their_mass_alone": 0.74, "by_their_bonds_alone": 120, "in_the_pure_crystal": 30}, "12 THz": {"by_the_defects": 140, "by_their_mass_alone": 1.4, "by_their_bonds_alone": 150, "in_the_pure_crystal": 91}}}, "lowest_resonance": {"frequency_THz": 3.3}, "the_guest's_neighbours": [{"to": "1 C", "distance_Å": 1.92, "stretching_constant_eV_per_Å2": 5.1}, {"to": "2 C", "distance_Å": 1.95, "stretching_constant_eV_per_Å2": 4.4}, {"to": "2 Si", "distance_Å": 2.29, "stretching_constant_eV_per_Å2": 4.9}, {"to": "2 Si", "distance_Å": 2.35, "stretching_constant_eV_per_Å2": 3.7}, {"to": "1 Si", "distance_Å": 2.37, "stretching_constant_eV_per_Å2": 3.7}, {"to": "1 Si", "distance_Å": 2.38, "stretching_constant_eV_per_Å2": 3.3}, {"to": "1 Si", "distance_Å": 3.68, "stretching_constant_eV_per_Å2": -0.1}], "C's_neighbours_in_the_pure_crystal": [{"to": "4 Si", "distance_Å": 1.88, "stretching_constant_eV_per_Å2": 10.6}], "principal_stiffnesses_against_moving_that_atom_alone_eV_per_Å2": {"Li": [7.5, 12.5, 12.8], "C in the pure crystal": [26.1, 26.1, 26.2]}}, "PBEsol": {"mean_conductivity_at_300_K_without_free_carriers_W_per_m_K": {"pure": 415, "1e17 per cm³": 412, "1e18 per cm³": 392, "1e19 per cm³": 298, "1e20 per cm³": 146, "1e21 per cm³": 53.8}, "defects_per_cm3_that_lower_it_by": {"a tenth": 2.1e+18, "half": 3.8e+19}, "with_1e20_defects_per_cm3": {"fall_at_300_K_percent": 65, "added_thermal_resistivity_at_300_K_m_K_per_kW": 4.5, "conductivity_at_300_K_with_part_of_the_scattering_W_per_m_K": {"the change of mass alone": 409, "the change of the bonds alone": 144}, "other_conductivities_W_per_m_K": {"across c, at 300 K": {"pure": 440, "with_defects": 147}, "along c, at 300 K": {"pure": 363, "with_defects": 142}, "at 200 K": {"pure": 888, "with_defects": 233}, "at 400 K": {"pure": 262, "with_defects": 110}, "at 600 K": {"pure": 151, "with_defects": 78.2}, "with boundaries that limit free paths to 20 nm, at 300 K": {"pure": 31.6, "with_defects": 22.8}, "with boundaries that limit free paths to 100 nm, at 300 K": {"pure": 92.0, "with_defects": 44.8}, "with boundaries that limit free paths to 1000 nm, at 300 K": {"pure": 230, "with_defects": 72.3}}, "below_which_half_of_the_heat_is_carried_by_relaxation_times_at_300_K": {"frequency_THz": {"pure": 4.9}, "free_path_nm": {"pure": 850}}, "mean_scattering_rates_of_phonons_at_300_K_per_ns": {"2 THz": {"by_the_defects": 0.81, "by_their_mass_alone": 0.0026, "by_their_bonds_alone": 0.84, "in_the_pure_crystal": 2.2}, "3 THz": {"by_the_defects": 91, "by_their_mass_alone": 0.013, "by_their_bonds_alone": 110, "in_the_pure_crystal": 6.0}, "4 THz": {"by_the_defects": 35, "by_their_mass_alone": 0.042, "by_their_bonds_alone": 37, "in_the_pure_crystal": 5.8}, "6 THz": {"by_the_defects": 150, "by_their_mass_alone": 0.23, "by_their_bonds_alone": 140, "in_the_pure_crystal": 23}, "8 THz": {"by_the_defects": 120, "by_their_mass_alone": 0.92, "by_their_bonds_alone": 120, "in_the_pure_crystal": 35}, "12 THz": {"by_the_defects": 130, "by_their_mass_alone": 1.3, "by_their_bonds_alone": 150, "in_the_pure_crystal": 100}}}, "lowest_resonance": {"frequency_THz": 3.2}, "the_guest's_neighbours": [{"to": "1 C", "distance_Å": 1.93, "stretching_constant_eV_per_Å2": 4.8}, {"to": "2 C", "distance_Å": 1.95, "stretching_constant_eV_per_Å2": 4.2}, {"to": "2 Si", "distance_Å": 2.3, "stretching_constant_eV_per_Å2": 4.7}, {"to": "3 Si", "distance_Å": 2.36, "stretching_constant_eV_per_Å2": 3.5}, {"to": "1 Si", "distance_Å": 2.38, "stretching_constant_eV_per_Å2": 3.1}, {"to": "1 Si", "distance_Å": 3.68, "stretching_constant_eV_per_Å2": -0.1}], "C's_neighbours_in_the_pure_crystal": [{"to": "4 Si", "distance_Å": 1.89, "stretching_constant_eV_per_Å2": 10.2}], "principal_stiffnesses_against_moving_that_atom_alone_eV_per_Å2": {"Li": [7.2, 12.0, 12.2], "C in the pure crystal": [24.3, 24.3, 24.3]}}}, "agreement": "At 300 K, 1e20 of these defects per cm³ lower the mean conductivity by 62% in r²SCAN, 64% in HSE06 and 65% in PBEsol. So the methods agree closely on the added resistivity, whose largest value is 1.12 times the smallest. Beside that of the C that it replaces, the guest's mean stiffness is 57% lower in r²SCAN, 58% lower in HSE06 and 57% lower in PBEsol. In every method the change of the bonds alone scatters more than that of mass. The lowest resonance is at 3.4 THz in r²SCAN, 3.3 THz in HSE06 and 3.2 THz in PBEsol.", "structure": {"host": {"cell_in_Å": {"r²SCAN": {"a": 3.076, "c": 10.071}, "HSE06": {"a": 3.069, "c": 10.048}, "PBEsol": {"a": 3.079, "c": 10.08}}, "sites_in_r²SCAN": [["Si", "2a", 0.0, 0.0, 0.0], ["Si", "2b", 0.3333, 0.6667, 0.25], ["C", "2a", 0.0, 0.0, 0.1874], ["C", "2b", 0.3333, 0.6667, 0.4381]], "starting_structure": "a calculated one from the Alexandria database"}, "the_guest's_place_in_r²SCAN_as_fractions_of_the_cell": [0.597, 0.299, 0.128], "nearby_atoms_in_r²SCAN_in_Å_from_the_guest_with_x_along_a_and_y_in_the_plane_of_a_and_b": [["Li", 0.0, 0.0, 0.0], ["C", 0.16, 0.09, -1.92], ["C", 1.68, -0.8, 0.6], ["C", 0.15, 1.85, 0.6], ["Si", -1.44, 1.18, 1.36], ["Si", 0.3, -1.83, 1.36], ["Si", 1.75, -0.84, -1.34], ["Si", 0.15, 1.94, -1.34], ["Si", -1.43, -0.83, -1.7], ["Si", 1.74, 1.01, 1.29]]}, "notes": {"on all the methods": ["These values are for this defect alone, spread at random, with no clusters or precipitates. The higher concentrations may be far more than the crystal can dissolve.", "A charged defect comes with free carriers or with other defects that balance its charge, and their own scattering is left out, as is any heat that carriers conduct. For a shallow dopant, the free carriers can scatter more than the dopant does.", "The charge's pull on the ions is included only within the supercell. In 16 tests in r²SCAN, carrying it on to 11 Å by Coulomb's law typically raised the added resistivity by about 10% (from −4 to +21%), so it's probably a little low here, unless other charges screen that pull. The rates at the lowest frequencies typically rose by half, and at most nearly threefold, while some others fell. In 56 more tests it moved the lowest resonance by over 10% in about a tenth, and at most by a factor of two.", "In r²SCAN the guest has moved 1.7 Å off the site of the C that it replaces, so it isn't a plain substitution, and is more like an interstitial beside a vacancy.", "Spin–orbit coupling is left out.", "In r²SCAN, the added resistivity at 1e20 per cm³ changes by 3.1% without the finest mesh of wavevectors, by relaxation times, and by 2.6% if the second neighbours' own force constants come from the strain alone.", "In the small supercell, one k-point leaves a force of up to 0.22 eV/Å in r²SCAN on the structure that was relaxed with several. So the defect feels its periodic images strongly there, and the other methods' differences from r²SCAN are less sure.", "The pure crystal's own force constants and scattering rates were calculated once beforehand, in 392 core-hours, which the runs below leave out.", "VASP prints its BRMIX warning once in a charged cell's first, rough run, since that starts from neutral atoms' density. That one is harmless."]}, "run_times": ["r²SCAN relaxation in VASP, 3 runs (72 to 256 atoms): 348 to 2,046 s each on 32 vCPUs (AMD EPYC, Intel Xeon).", "r²SCAN relaxation in VASP (72 atoms): 51 s on 16 vCPUs (AMD EPYC).", "r²SCAN force constants in VASP, 2 runs (72 atoms): 318 to 1,711 s each on 16 vCPUs (Intel Xeon).", "the change in the force constants, and the supercell's stability, 4 runs: 1 to 2 s each on 4 vCPUs (AMD EPYC).", "r²SCAN force constants in VASP, 7 runs (256 atoms): 1,156 to 2,473 s each on 32 vCPUs (AMD EPYC, Intel Xeon).", "the T-matrix, and the Boltzmann equation in phono3py, 3 runs: 282 to 352 s each on 16 vCPUs (AMD EPYC).", "the scattering's phase shifts, for any resonances, 3 runs: 68 to 85 s each on 16 vCPUs (AMD EPYC, Intel Xeon).", "HSE06 relaxation in VASP (72 atoms): 330 s on 16 vCPUs (AMD EPYC).", "HSE06 force constants in VASP, 2 runs (72 atoms): 968 to 1,845 s each on 16 vCPUs (AMD EPYC, Intel Xeon).", "PBEsol relaxation in VASP (72 atoms): 203 s on 16 vCPUs (AMD EPYC).", "PBEsol force constants in VASP (72 atoms): 560 s on 16 vCPUs (AMD EPYC)."]}